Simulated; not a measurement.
{"formula": "MoSe2", "space_group": "P6_3/mmc", "property": "each d shell's own U and V, and the gap and moments with them", "method": {"name": "linear response for U and V in r²SCAN, starting from the crystal as relaxed in r²SCAN+rVV10", "program": "dft", "settings": {"element": "Mo"}, "run_in": "r²SCAN+U+V", "as_run": ["The DFT code calculated U and V by linear response in r²SCAN, without spin and with no atom moved, and repeated that until they were self-consistent."], "by_quantity": ["band gap: r²SCAN with its own U and V"], "in_general": "U, the repulsion within a d shell, and V, that with the ligands' p shells, come from their occupations' response to shifted levels, self-consistently in r²SCAN, on the ground state's structure and magnetic order. A U belongs to its functional and orbitals, here the 2+ ions'. Gaps missed measured ones by 0.4 eV on average in chlorides, bromides and chalcogenides, and 1 in oxides. MnF₂'s is over 3 eV too narrow. The DFT code calculates the states, their responses and each U and V. Our own scripts take means, gaps and orbitals' shares from its outputs, and the middle of any V that it gives only as a range.", "caveats": ["U and V are calculated, but the orbitals on which they act were chosen here partly for giving gaps nearer to some measured ones, perhaps including this crystal's."]}, "notes": ["The DFT code calculated U and V by linear response in r²SCAN, without spin and with no atom moved, and repeated that until they were self-consistent."], "values": {"mean_U_by_linear_response_in_r²SCAN_in_eV": 4.17, "mean_V_to_the_ligands_by_linear_response_in_r²SCAN_in_eV": 0.51, "band_gap_by_r²SCAN+U+V_in_eV": 1.16, "band_gap_by_r²SCAN+U_with_its_own_U_and_no_V_in_eV": 1.09, "largest_moment_of_an_atom_by_r²SCAN+U+V_in_μB": 0}, "structure": {"cell": {"a": 3.305, "c": 13.092}, "sites": [["Mo", "2c", "1/3", "2/3", 0.25], ["Se", "4f", "1/3", "2/3", 0.6234]], "relaxed_in": "r²SCAN+rVV10", "starting_structure": "a calculated one from the Materials Project"}, "notes_on_the_results": {"notes": ["U: Mo 4.17 eV. V: Mo–Se 0.51 eV at 2.53 Å.", "Raising the d levels of one Mo atom drives electrons out of its shell at 0.961 per eV with the potential held, and at 0.205 once the other electrons have responded. U is roughly the difference of those two rates' reciprocals.", "Occupations of the natural d orbitals, out of 1: Mo, 4.85 electrons, 0.59, 0.48 × 2, 0.44 × 2 of each spin.", "Band gap: U and V give 1.16 eV, the same U alone gives 1.09 eV, and plain r²SCAN gives 1.00 eV.", "Within 0.3 eV of the k-mesh's band edges, the valence band is 66% Mo d and 27% Se p, and the conduction band 64% Mo d and 29% Se p. Here d is counted on the 2+ ions' orbitals."]}, "run_times": {"this_calculation": ["r²SCAN+U+V self-consistent Hubbard parameters by DFPT with ground states and bands (6 atoms, 16 k-points, 16-point q-mesh): 4.4 min on 4 vCPUs (Intel Xeon)."]}}